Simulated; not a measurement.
{"formula": "KTl2BiCl6", "space_group": "R3", "property": "refractive index and optical absorption", "method": {"name": "r²SCAN with spin–orbit coupling, by independent particles, with the shift that would give HSE06's gap without the coupling, and without excitons, local fields or phonons", "program": "dft", "known_error": "In our tests it missed 15 measured gaps of compounds of Tl, Pb or Bi by 0.4 eV on average, mostly too low, and eight refractive indices were 4% too high."}, "notes": ["Each transition is smeared by 0.1 eV, which limits how well an onset is placed.", "In our tests on five halides of Tl or Pb, HSE06's gap with the coupling was 0.4 to 1.0 eV narrower than the measured one.", "The remaining notes are on the crystal's structure and ground state.", "Without spin–orbit coupling, the gap in r²SCAN+rVV10 of a compound of Pb, Bi or Po can be far wider than the real one, as it is in PbTe and Bi₂Te₃.", "With spin–orbit coupling a gap in r²SCAN+rVV10 is usually too narrow, so it needn't be nearer the real one than the gap without."], "caution": "The crystal's structure or ground state is in some doubt; see the notes after the results.", "structure": {"cell": {"a": 7.889, "c": 17.898}, "sites": [["K", "3a", 0, 0, 0], ["Tl", "3a", 0, 0, 0.231], ["Tl", "3a", 0, 0, 0.743], ["Bi", "3a", 0, 0, 0.5118], ["Cl", "9b", 0.027, 0.7484, 0.6067], ["Cl", "9b", 0.0701, 0.3384, 0.1034]], "relaxed_in": "r²SCAN+rVV10", "starting_structure": "a calculated one from the Alexandria database"}, "values": {"refractive_index_at_long_wavelengths": 1.95, "electronic_permittivity": 3.79, "refractive_index_at_589_nm": 2.02, "refractive_index_at_589_nm_by_polarisation": {"across c": 2.04, "along c": 2.0}, "birefringence_at_long_wavelengths": 0.034, "birefringence_at_589_nm": 0.038, "abbe_number": 16, "onset_of_direct_absorption_at_1_per_μm_eV": 3.72, "onset_above_band_gap_eV": 0.01, "onset_of_direct_absorption_at_10_per_μm_eV": 3.82, "direct_absorption_at_589_nm_per_μm": 0, "efficiency_of_an_ideal_solar_cell_0.5_μm_thick_by_direct_absorption_percent": 0.5}, "ground_state": {"method": "r²SCAN+rVV10", "program": "dft", "energy_above_hull_meV_per_atom": 50, "magnetic_order": "none"}, "notes_on_the_results": {"notes": ["Every transition is moved up by 0.50 eV, which without the coupling would make the least direct gap 4.48 eV, as in HSE06. The coupling narrows r²SCAN's least direct gap by 0.76 eV, to 3.21 eV, which the shift makes 3.72 eV. It narrows r²SCAN's band gap by 0.77 eV, and the same change turns the 4.48 eV in HSE06 into 3.71 eV.", "All polarisations reach 1 per μm together, at 3.72 eV.", "Up to 11 eV, the mean ε₂, smoothed by 0.1 eV, has peaks of 2.8 at 4.0 eV, 5.5 at 5.4 eV, 4.9 at 6.1 eV and 5.9 at 7.3 eV.", "Without the coupling, by the same functional and shift, absorption would reach 1 per μm at 4.59 eV, which is 0.11 eV above its band gap of 4.48 eV; the spread between polarisations would be 0.24 eV; the index at 589 nm would be 1.97; the Abbe number would be 21.8; a film's efficiency would be 0.0%.", "The remaining notes are on the crystal's structure and ground state.", "The crystal's relaxation moved far from the starting structure."]}, "run_times": {"this_property": ["r²SCAN single point, 2 runs (10 atoms): 4 s (3×3×3 k-mesh) and 9 s (5×5×5 k-mesh) on 4 vCPUs (AMD EPYC).", "r²SCAN single point with band energies, 2 runs (10 atoms, 3×3×3 k-mesh): 4 s (bands at 3 k-points) and 12 s (bands at 47 k-points) on 4 vCPUs (AMD EPYC).", "HSE06 single point with band energies (10 atoms, 3×3×3 k-mesh, bands at 3 k-points): 23 s on 16 vCPUs (Intel Xeon).", "r²SCAN+SOC single point with band energies (10 atoms, 3×3×3 k-mesh, with a search for the band edges over many further k-points): 12 s on 16 vCPUs (AMD EPYC).", "r²SCAN+SOC single point with independent-particle optics (10 atoms, 4×4×4 k-mesh, 12×12×12 k-mesh for the optics, 204 bands): 7.2 min on 16 vCPUs (AMD EPYC).", "r²SCAN single point with independent-particle optics (10 atoms, 4×4×4 k-mesh, 12×12×12 k-mesh for the optics, 102 bands): 48 s on 16 vCPUs (AMD EPYC).", "r²SCAN single point with independent-particle optics (10 atoms, 4×4×4 k-mesh, 102 bands, k·p interpolation between the k-points): 37 s on 4 vCPUs (AMD EPYC).", "Together these used 2.4 vCPU-hours."]}}